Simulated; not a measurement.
{"formula": "WMoSeS3", "space_group": "P-6m2", "property": "band gap", "method": {"name": "HSE06, without phonons or spin–orbit coupling, but for the values that name the coupling", "program": "dft", "known_error": "In our tests on 150 semiconductors to which it gave 1 to 4 eV, HSE06 missed the measured gap by 0.3 eV on average, and was up to about 1 eV too narrow in ionic ones."}, "notes": ["The change that spin–orbit coupling makes to the gap is from HSE06 made self-consistent with it."], "values": {"band_gap_eV": 1.13, "gap_type": "indirect", "valence_top_at": "Γ", "conduction_bottom_at": "K", "least_direct_gap_eV": 1.25, "least_direct_gap_at": "K", "band_gap_with_spin_orbit_eV": 1.1, "gap_type_with_spin_orbit": "indirect, but nearly direct", "least_direct_gap_with_spin_orbit_eV": 1.12}, "structure": {"cell": {"a": 3.201, "c": 25.282}, "sites": [["W", "2g", 0, 0, 0.2455], ["Mo", "1c", "1/3", "2/3", 0], ["Mo", "1d", "1/3", "2/3", 0.5], ["Se", "2g", 0, 0, 0.433], ["S", "2g", 0, 0, 0.0612], ["S", "2h", "1/3", "2/3", 0.1841], ["S", "2h", "1/3", "2/3", 0.3069]], "relaxed_in": "r²SCAN+rVV10", "starting_structure": "a calculated one from the Alexandria database"}, "ground_state": {"method": "r²SCAN+rVV10", "program": "dft", "energy_above_hull_meV_per_atom": 10, "band_gap_eV": 0.79, "band_gap_with_spin_orbit_eV": 0.77, "magnetic_order": "none"}, "notes_on_the_results": {"notes": ["The remaining notes are on the crystal's structure and ground state.", "The crystal's relaxation began in space group P3m1 with 12 atoms in the primitive cell, and ended within 0.03 Å of the higher symmetry of space group P-6m2."]}, "run_times": {"this_property": ["HSE06 single point with band energies, 2 runs (12 atoms): 13 s (25 k-points, bands at 1 k-point) and 57 s (162 k-points, bands at 2 k-points) on 16 vCPUs (AMD EPYC).", "HSE06 single point (12 atoms, 162 k-points): 36 s on 16 vCPUs (AMD EPYC).", "HSE06+SOC single point with band energies (12 atoms, 25 k-points, bands at 1 k-point): 93 s on 16 vCPUs (AMD EPYC).", "Together these used 53 vCPU-minutes."]}}